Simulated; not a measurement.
{"formula": "InSbO4", "space_group": "P2_1/c", "property": "dielectric response", "method": {"name": "r²SCAN perturbation theory, at 0 K", "program": "dft", "known_error": "In our tests against measurements, in r²SCAN, electronic permittivities of main-group and closed-shell compounds were typically 4% too high (65 crystals), and static ones under 20 were 4% off (85, mostly measured at room temperature)."}, "notes": ["The indices and the reflectance, at normal incidence, hold well below the gap and above the vibrations, and the polarisability is by Clausius and Mossotti's relation. A single permittivity is a mean over directions, and the single index and the reflectance follow from the mean electronic permittivity. The principal indices are listed lowest first, and the birefringence is their spread.", "Tensors have x along a and y in the plane of a and b, and a Born tensor is that of the atom at its site's listed position, with a row for each direction of the field. An element's sites are numbered in the structure's order.", "The listed frequencies are harmonic, at Γ and transverse, with each degenerate set given once. Stability away from Γ wasn't calculated.", "The values leave out spin–orbit coupling.", "The remaining notes are on the crystal's structure and ground state.", "The gap of an oxide of Zn, Cd, In or tetravalent Sn in r²SCAN is often half the real one."], "caution": "Some of these results are doubtful; see the notes after them.", "values": {"static_permittivity": 11.8, "electronic_permittivity": 4.16, "ionic_permittivity": 7.66, "refractive_index": 2.04, "principal_refractive_indices": [2.011, 2.019, 2.087], "birefringence": 0.076, "reflectance_below_the_gap": 0.117, "electronic_polarisability_Å3_per_formula_unit": 8.98, "static_permittivity_tensor": [[11.7, 0, -1.6], [0, 12.7, 0], [-1.6, 0, 11.1]], "electronic_permittivity_tensor": [[4.12, 0, 0.13], [0, 4.08, 0], [0.13, 0, 4.28]], "born_charges_e": [{"site": "In", "mean": 3.51, "tensor": [[3.67, 0.48, 0.43], [0.33, 3.36, -0.33], [0.31, -0.13, 3.51]]}, {"site": "Sb", "mean": 4.9, "tensor": [[4.53, 0.23, -0.19], [0.56, 4.88, -0.03], [-0.06, -0.37, 5.29]]}, {"site": "O1", "mean": -2.04, "tensor": [[-2.15, 0.56, -0.21], [0.52, -1.93, -0.2], [-0.2, -0.23, -2.03]]}, {"site": "O2", "mean": -2.17, "tensor": [[-1.95, -0.58, 0.09], [-0.6, -2.19, 0.69], [0.07, 0.64, -2.37]]}], "infrared_active_frequencies_cm-1": [111, 112, 143, 152, 153, 217, 227, 255, 263, 283, 285, 307, 327, 473, 488, 509, 554, 633, 639, 708, 712], "permittivity_that_each_adds": [0.14, 0.35, 0.01, 0.01, 0.05, 1.34, 0.52, 1.37, 0.5, 0.17, 0.1, 0.64, 0.03, 1.22, 0.04, 0.2, 0.23, 0.38, 0.29, 0.07, 0.0], "other_optical_frequencies_cm-1": [107, 258, 258, 374, 412, 426, 495, 527, 612, 614, 686, 770], "highest_polar_longitudinal_frequency_cm-1": 758}, "structure": {"cell": {"a": 5.754, "b": 4.802, "c": 5.691, "beta": 111.22}, "sites": [["In", "2a", 0, 0, 0], ["Sb", "2d", 0.5, 0, 0.5], ["O", "4e", 0.1712, 0.1714, 0.3686], ["O", "4e", 0.3631, 0.7141, 0.6737]], "relaxed_in": "r²SCAN", "starting_structure": "a calculated one from the Alexandria database"}, "ground_state": {"method": "r²SCAN", "program": "dft", "energy_above_hull_meV_per_atom": 0, "magnetic_order": "none"}, "notes_on_the_results": {"notes": ["The k-mesh may be coarse for the vibrations. It wasn't refined further, since a small error in their forces would change the static permittivity by under 4%.", "Of the 7.66 that the ions add to the mean permittivity, 1.37 comes from the vibration at 255 cm⁻¹ (kinetic energy 83% O and 12% Sb), 1.34 from that at 217 cm⁻¹ (78% O and 14% Sb) and 1.22 from that at 473 cm⁻¹ (71% O and 26% Sb). The lowest vibration that adds 0.1 or more is at 111 cm⁻¹ (71% In and 23% Sb), and adds 0.14. The polar vibrations' mean frequency, weighted by what each adds and taken over inverse squares, is 244 cm⁻¹.", "The lowest optical vibration's kinetic energy is 100% O, and the highest one's 100% O.", "The structure's symmetry forbids piezoelectricity."]}, "run_times": {"this_property": ["r²SCAN DFPT Γ-point phonons, permittivity and Born charges with their ground state (12 atoms, 96 k-points, further k-points of its own for the field's response): 83 s on 16 vCPUs (AMD EPYC)."]}}